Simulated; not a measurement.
{"formula": "FeSi2", "space_group": "Cmce", "property": "point defect", "of": {"defect": "interstitial H"}, "method": {"name": "r²SCAN supercell at one k-point, searched from several starting structures in PBEsol, corrected for its size, and set against HSE06's band edges, with the energies of the states that are stable or nearly so from a larger supercell of 144 atoms", "program": "VASP 6.6.1, with our DFT code for the band edges and the permittivity, and pydefect 0.10.1 for the correction", "known_error": "This sort of defect wasn't checked systematically, but donors' levels deeper than 0.1 eV were 0.4 eV from measured ones on average, and anion vacancies' 0.6 eV; formation energies were 0.5 eV off for Schottky and Frenkel pairs, nearly all in halides, and a like calculation of neutral oxygen vacancies was 0.8 eV off; those tests had no larger supercell."}, "notes": ["Charges from +1 to −1 were calculated, in a supercell of 72 atoms whose images lie 9.8 Å apart. There, at one mean-value k-point, away from Γ, VASP relaxed 28 defect structures with PBEsol, and then, with r²SCAN, the best at each charge that the defect held. A relaxation stops, often at its first step in the second functional, once it is predicted to gain under 4 meV more in the first or 8 meV in the second, and that gain is counted. One that runs out of steps may have up to 50 meV left. The size correction (after Kumagai and Oba) uses a static permittivity of 38 to 40 by axis.", "This method has missed carriers that trap themselves on low-spin Co in its oxides, so it may miss one on Fe here, and a level near a band edge may in truth be deeper.", "H₂ is taken as no richer than at 1000 K and 1 bar, and all else is at 0 K.", "The remaining notes are on the crystal's structure and ground state.", "In an intermetallic compound, boride, carbide or silicide of a transition metal, the gap in r²SCAN can be too wide as well as too narrow."], "structure": {"cell": {"a": 9.815, "b": 7.704, "c": 7.755}, "sites": [["Fe", "8d", 0.2168, 0, 0], ["Fe", "8f", 0, 0.1932, 0.1878], ["Si", "16g", 0.1267, 0.0444, 0.727], ["Si", "16g", 0.1282, 0.2265, 0.4506]], "relaxed_in": "r²SCAN", "starting_structure": "a measured one from the Crystallography Open Database"}, "values": {"host_band_gap_eV": 1.6, "stable_charges": [1, 0], "transition_levels": [{"charges": "+1/0", "above_valence_band_eV": 1.5, "below_conduction_band_eV": 0.09, "kind": "probably a shallow donor"}], "formation_energy_with_fermi_level_at_valence_band_top_eV": {"+1": 0.38, "0": 1.88, "-1": 3.65}, "formation_energy_with_fermi_level_in_mid_gap_eV": 1.18, "growth_for_these_energies": {"favours_the_defect": "most", "chemical_potentials_from_elements_at_0_K_eV": {"H": -0.71}, "in_equilibrium_with": ["H₂ gas at 1000 K and 1 bar"]}, "unpaired_electrons": {"+1": 0, "0": 1}}, "ground_state": {"method": "r²SCAN", "program": "our DFT code", "energy_above_hull_meV_per_atom": 0, "magnetic_order": "none"}, "notes_on_the_results": {"notes": ["Aligned by the mean electrostatic potential, HSE06's valence-band top lies 0.30 eV below r²SCAN's, and its conduction-band bottom 0.38 eV above r²SCAN's, whose gap is 0.92 eV with the supercell's settings. Unless it is said below, a deep level stays put while those edges move, so its depth changes by that edge's shift.", "With r²SCAN, VASP also relaxed the states that are stable or nearly so in a larger supercell, of 144 atoms whose images lie 12.5 Å apart, and corrected them likewise. That changed their energies by +0.02 eV at +1, 0.00 eV at 0 and −0.07 eV at −1. The results include those changes, while the structures and any other state's energy are the first cell's. Counting from the valence-band top, the first cell alone gave (+1/0) at 1.52 eV.", "No negative state was found to be stable in the gap (though the crossing (0/−1) lies only 0.18 eV inside the conduction band). At a charge of 0 the electron has a wide orbital made of the band's own states, so that electron's energy is counted from the conduction-band bottom, and moves with it from r²SCAN to HSE06.", "At a charge of +1, it has 2 Fe at 1.68 Å. At a charge of 0, with one unpaired electron and 43% of the atoms' spin on two Fe, it has 2 Fe at 1.68 Å.", "At a charge of −1 it or the atoms near it can rearrange, but the best such structure that was found misses being stable by 0.18 eV where it comes nearest: it has 8 Si at 2.15 to 2.17 Å.", "The level (+1/0) is probably shallow, since nearly all of its depth is the correction for the cell's size. Only its likeliest places were calculated, so a lower one may have been missed. Only the nearest neighbours are listed, so longer bonds may be left out. HSE06 may make the gap of a non-magnetic compound of Fe far too wide, as it does pyrite's by over 1 eV, so levels may lie nearer one edge or both than is given. The edges' error also passes into the formation energies of charged states, and of those with a shallow or localised carrier."]}, "run_times": {"this_property": ["Our DFT code, r²SCAN single point (24 atoms, 36 k-points): 13 s on 4 vCPUs (AMD EPYC).", "Our DFT code, HSE06 single point with band energies (24 atoms, 64 k-points, bands at 4 k-points): 3.9 min on 16 vCPUs (AMD EPYC).", "Our DFT code, r²SCAN single point with band energies (24 atoms, 64 k-points, bands at 4 k-points): 18 s on 4 vCPUs (AMD EPYC).", "Our DFT code, r²SCAN DFPT Γ-point phonons, permittivity and Born charges with their ground state (24 atoms, 72 k-points, further k-points of its own for the field's response): 91 s on 16 vCPUs (AMD EPYC).", "pydefect, finite-size charge corrections, 29 runs: 2 to 3 s each on 4 vCPUs, summing to 65 s.", "Its runs, timed or not, include those on the perfect crystal, and any on an element, but not those behind its hull of competing phases."]}}